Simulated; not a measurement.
{"formula": "SbSe2", "space_group": "P-3m1", "property": "plasma frequency and Fermi velocity", "method": {"name": "r²SCAN+rVV10", "program": "The DFT code and BoltzTraP2 26.3.1", "known_error": "In our tests on 28 metals, its plasma frequencies missed the measured ones by 13% in the median and were mostly too high, most of all in the magnets Fe and FeSn, at 1.7 and 2.6 times the measured."}, "notes": ["BoltzTraP2 interpolated the bands from 318 irreducible k-points. The sums over the Fermi surface are at 300 K, without spin–orbit coupling. The plasma frequency is Drude's, unscreened. All electrons are taken to have one mean free path λ, which isn't calculated. Correlations that make electrons heavier are left out."], "values": {"plasma_frequency_eV": 3.77, "rms_fermi_velocity_1e5_m_per_s": 5.29, "resistivity_times_mean_free_path_1e-16_ohm_m2": 19.4, "lowest_plasma_frequency_eV": 2.95, "highest_plasma_frequency_eV": 4.12, "resistivity_times_mean_free_path_along_best_axis_1e-16_ohm_m2": 16.8, "resistivity_times_mean_free_path_along_worst_axis_1e-16_ohm_m2": 27.9}, "structure": {"cell": {"a": 3.845, "c": 6.219}, "sites": [["Sb", "1a", 0, 0, 0], ["Se", "2d", "1/3", "2/3", 0.2679]], "relaxed_in": "r²SCAN+rVV10", "starting_structure": "a calculated one from the Alexandria database"}, "ground_state": {"method": "r²SCAN+rVV10", "program": "dft", "energy_above_hull_meV_per_atom": 57, "magnetic_order": "none"}, "notes_on_the_results": {"notes": ["The plasma frequency is 4.12 eV in the ab plane and 2.95 along c, with a root mean square of 3.77. On their own k-mesh, these sums have 0.52 states per eV and atom at the Fermi level.", "The resistivity times λ is 16.8 × 10⁻¹⁶ Ω m² in the ab plane and 27.9 along c, with a harmonic mean of 19.4.", "The remaining notes are on the crystal's structure and ground state.", "The crystal lies 57 meV per atom above another structure of this formula, one built by analogy with a form of BiSe₂, in space group C2/m."]}, "run_times": {"this_property": ["r²SCAN+rVV10 single point with band energies, 3 runs (3 atoms, 700 k-points): from 11 s (bands at 119 k-points) to 12 s (bands at 318 k-points) on 4 vCPUs (AMD EPYC), summing to 34 s.", "BoltzTraP2, band interpolation and Boltzmann transport, 2 runs (3 atoms, 1 band): 5 s (119 irreducible k-points) and 5 s (318 irreducible k-points) on 4 vCPUs (Intel Xeon).", "Together these used 2.9 vCPU-minutes."]}}